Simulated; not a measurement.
{"formula": "KFeF4", "space_group": "Cmcm", "property": "band gap and magnetic moments under pressure", "method": {"name": "r²SCAN+U (U = 2.5 eV on Fe), from cells of slightly less and more volume with the shape and atoms relaxed, at 0 K", "program": "dft", "known_error": "In our tests of r²SCAN on nine mostly stiff crystals without moments, the gap's dE/d ln V was on average 1.0 eV from the measured one and its dE/dP 7 meV per GPa, though a soft crystal's error per GPa can be many times that, and those tests say nothing of a magnet's slopes."}, "notes": ["The remaining notes are on the crystal's structure and ground state.", "In our tests on five chlorides and bromides, the gap in r²SCAN with a U was up to 1.5 eV too narrow. We have tested no fluoride, whose gap may be several eV too narrow.", "r²SCAN+U can choose the wrong magnetic order, or give one to a crystal that really has none."], "caution": "Some of these results are doubtful; see the notes after them.", "values": {"gap_slope_with_pressure_meV_per_GPa": -15.0, "gap_slope_with_log_volume_eV": 0.66, "least_direct_gap_slope_with_log_volume_eV": 0.67, "log_moment_slope_with_log_volume": 0.01, "hydrostatic_bulk_modulus_GPa": 43.9}, "structure": {"cell": {"a": 3.942, "b": 12.135, "c": 7.661}, "sites": [["K", "4c", 0, 0.2712, 0.25], ["Fe", "4a", 0, 0, 0], ["F", "4b", 0, 0.5, 0], ["F", "4c", 0, 0.0379, 0.25], ["F", "8f", 0, 0.1518, 0.5508]], "relaxed_in": "r²SCAN+U (U = 2.5 eV on Fe)", "starting_structure": "a calculated one from the Materials Project"}, "ground_state": {"method": "r²SCAN+U", "program": "dft", "energy_above_hull_meV_per_atom": 0, "band_gap_eV": 3.62, "magnetic_order": "antiferromagnetic"}, "notes_on_the_results": {"notes": ["With 2% less and more volume (steps of 0.02 in ln V), and the shape and atoms relaxed, in the same magnetic order, the pressure changes by +0.92 and −0.84 GPa, which is a bulk modulus of 43.9 GPa. Each 1% of volume changes a by 0.13%, b by 0.71% and c by 0.16%.", "The r²SCAN+U gap changes by −13 meV when squeezed and by +13 meV when stretched, so dE/d ln V is 0.66 eV and dE/dP is −15.0 meV per GPa.", "The least direct gap changes by −14 meV when squeezed and by +13 meV when stretched, so its dE/d ln V is 0.67 eV and its dE/dP is −15.2 meV per GPa.", "The integral of the spin density's size, which is 0.79 μB per atom, changes by −0.02% when squeezed and by +0.02% when stretched, so d ln m/d ln V is 0.01.", "A slope of under 1 eV in the volume is within the method's error, so even its sign is unsure."]}, "run_times": {"this_property": ["r²SCAN+U relaxation in a fixed cell, 9 runs (24 atoms, 120 k-points, spin-polarised): from 23 s (1 step) to 57 s (3 steps) on 16 vCPUs (AMD EPYC), summing to 5.9 min.", "r²SCAN+U single point with band energies, 3 runs (24 atoms, 120 k-points, bands at 40 k-points, spin-polarised): 27 to 35 s each on 16 vCPUs (AMD EPYC), summing to 92 s.", "Together these used 2.0 vCPU-hours."]}}